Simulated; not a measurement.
{"film": "amorphous ZnSnO₃", "gas": "H₂", "method": "Plane-wave PAW DFT in VASP 6.6.1, at Γ, in fixed periodic cells with one neutral molecule or atom of the gas. The learned potential PET-MAD-S 1.6, with D3, proposed the sites and paths, and chose the optimiser's steps. Any structure here was then relaxed on r²SCAN+rVV10's own forces, with a cutoff of 400 eV and VASP's standard PAW datasets for most non-metals. Those settings also gave the vibrations, and leave multiple bonds such as N₂'s about 1% too long. Energies are single points at those structures, with more accurate datasets and a cutoff of 600 eV, in r²SCAN+rVV10, rev-vdW-DF2, PBE0-D3(BJ) and r²SCAN. The last lacks long-range dispersion, and any of them may prefer another site or path than the first's. Spin is assumed to be absent. Energies have no zero-point or thermal term, unless they say so.", "cells": "The film is modelled by 6 periodic cells, with no surface, which were chosen from 8 for a low energy and a wide gap. First the learned potential PET-MAD-S 1.6 quenched them from the melt at a median of about 60 K/ps, with springs to keep hot anions from pairing. r²SCAN, in an earlier build of our DFT code, then aged each by keeping whichever of over 100 local disturbances lowered it, and r²SCAN+rVV10 relaxed it to zero stress. This case tried 5 of them, with their atoms relaxed again in VASP.", "check_against_measurements": "This case has no verdict of its own. r²SCAN+rVV10's medians, with zero-point energy, were compared with measurements by marks that were set beforehand. For He, Ne, H₂, O₂, Ar and N₂ in plain, melt-quenched amorphous SiO₂ they're 0.07 eV from silica glass's heats of solution on average, and five bind too strongly. That passes the mark of 0.1 eV, but is 64% of their mean size, so it shows little more than that they're small. SiO₂ of ordinary density that was built by bond switching does the same.", "known_errors": "These are in r²SCAN+rVV10, with percentages of the values' mean size. A case's cells scatter by 0.12 eV (33%) on average, as a standard deviation, so a median of five is itself rough. In cells of 22 films, nearly all of light elements, eight k-points, relaxing at the final settings, or single points in a second code (our DFT code) each moved the value by at most 0.006 eV (under 2%) on average, as did eight copies of the cell with one molecule, in the learned potential. A harder search from another seed found a site more than 0.05 eV lower in 1 of 30 cells, by 0.38 eV (57% of that one).", "film_alone": {"atoms_in_a_cell": {"O": 63, "Sn": 21, "Zn": 21}, "density_g_per_cm3": 6.34, "median_gap_at_Γ_eV": {"r²SCAN+rVV10": 1.23, "rev-vdW-DF2": 0.78, "PBE0-D3(BJ)": 3.14, "r²SCAN": 1.27}}, "definitions": "A cell's energy of solution is that of moving one molecule or atom from the vacuum to the lowest site found in that cell, and is negative where it binds. The gas has to stay whole, with no new covalent bond, though it may bind to a metal's ion, and H₂O, NH₃, HF and H₂ to any cation. The potential relaxed it from dozens of starts in each cell, and r²SCAN+rVV10 from the lowest few of those. A real film also has rare sites that cells so small lack, which could hold the first of a gas more tightly. The gas's vibrations are harmonic, with the film held. One whose force constant is negative or under 0.05 eV/Å² is listed as soft, and is raised to that wherever it's used. The film's strain energy is that of its atoms as they stand, with the gas taken away, minus the relaxed film's. Two of the film's atoms count as bonded up to 0.33 Å beyond their covalent radii's sum, but not a metal to a metal, Si or Ge, nor two cations that only share an edge. A bond is listed as broken or made only if their distance also changes by more than 0.5 Å.", "cells_with_a_value": 3, "doubts": ["Some of these results are doubtful; see the notes after them."], "free_gas_in_r²SCAN+rVV10": {"bonds_Å": [0.742], "wavenumbers_per_cm": [4400]}, "median_energy_of_solution_eV": {"r²SCAN+rVV10": 0.26, "rev-vdW-DF2": 0.37, "PBE0-D3(BJ)": 0.23, "r²SCAN": 0.39}, "methods_with_dispersion_agree": {"on_the_sign": true, "spread_eV": 0.14, "as_a_percent_of_r²SCAN+rVV10's": 54}, "r²SCAN+rVV10's_median_with_the_gas's_zero-point_energy_eV": 0.41, "by_cell": {"cell 2": {"energy_above_the_free_gas_eV": {"r²SCAN+rVV10": 0.1, "rev-vdW-DF2": 0.15, "PBE0-D3(BJ)": 0.12, "r²SCAN": 0.25}, "r²SCAN+rVV10": {"zero-point_energy_above_the_free_gas's_eV": 0.14, "gas's_wavenumbers_per_cm": [370, 410, 530, 540, 610, 4260], "gas's_bonds_Å": [0.75], "nearest_contacts_Å": "H···O 2.18, H···O 2.39, H···O 2.40, H···O 2.51, H···O 2.55, H···Zn 2.57", "gas's_Bader_charge": -0.01, "from_its_centre_to_the_untouched_film's_nearest_atom_Å": 2.42, "film's_largest_move_Å": "Zn 0.42", "film's_strain_energy_eV": 0.05, "film's_bonds_changed": "none", "gas's_atoms_from_its_centre_Å": "H 0.22 -0.29 0.08; H -0.22 0.29 -0.08", "film's_atoms_within_4_Å_of_that_centre": "O -0.19 2.46 0.10; O 2.45 0.80 -0.26; O -2.34 0.61 -1.13; O -1.32 -2.32 0.04; O 1.05 -1.51 1.98; Zn -0.05 -2.37 -1.41; O -2.13 -0.38 1.71; Zn -0.82 -1.86 1.94; Zn -1.08 0.45 -2.63; O 1.89 -1.96 -1.02; O 0.76 1.32 -2.49; Sn 2.10 -0.12 -2.06; O 0.85 1.29 2.57; Sn 1.65 2.31 1.05; O 0.22 -1.06 -2.88; Sn -2.90 -1.05 -0.07; Sn 0.38 3.10 -1.72; Sn 2.47 -2.51 0.96; Sn 1.43 -0.30 3.65; Zn -1.60 3.53 0.94"}}, "cell 3": {"energy_above_the_free_gas_eV": {"r²SCAN+rVV10": 0.36, "rev-vdW-DF2": 0.51, "PBE0-D3(BJ)": 0.31, "r²SCAN": 0.5}, "r²SCAN+rVV10": {"zero-point_energy_above_the_free_gas's_eV": 0.15, "gas's_wavenumbers_per_cm": [340, 410, 510, 560, 710, 4290], "gas's_bonds_Å": [0.747], "nearest_contacts_Å": "H···O 2.16, H···O 2.21, H···O 2.33, H···Zn 2.45, H···O 2.47, H···Zn 2.48", "gas's_Bader_charge": -0.02, "from_its_centre_to_the_untouched_film's_nearest_atom_Å": 2.29, "film's_largest_move_Å": "O 0.21", "film's_strain_energy_eV": 0.1, "film's_bonds_changed": "none", "gas's_atoms_from_its_centre_Å": "H 0.01 -0.37 0.00; H -0.01 0.37 0.00", "film's_atoms_within_4_Å_of_that_centre": "O 0.45 1.73 -1.69; O 0.92 -1.25 -1.95; O -0.70 0.36 2.37; O -0.17 -2.43 0.65; Zn 2.28 -1.14 -0.46; O 1.71 -0.70 1.99; Zn -1.81 -1.98 -0.52; Sn -0.31 0.11 -2.75; O -2.22 1.60 -0.52; Sn -0.08 -1.61 2.50; Sn -2.45 0.94 1.43; O 1.30 2.47 1.19; O -2.87 -0.84 0.62; Zn 1.24 1.14 2.56; O 3.01 0.63 -0.58; O -1.94 -1.03 -2.24; Sn 2.10 2.40 -0.67; Sn -1.24 2.94 -1.69; Zn -0.34 3.43 1.39; Zn -3.44 0.33 -1.52; O -1.72 1.59 -3.11"}}, "cell 4": {"energy_above_the_free_gas_eV": {"r²SCAN+rVV10": 0.26, "rev-vdW-DF2": 0.37, "PBE0-D3(BJ)": 0.23, "r²SCAN": 0.39}, "r²SCAN+rVV10": {"zero-point_energy_above_the_free_gas's_eV": 0.15, "gas's_wavenumbers_per_cm": [170, 340, 530, 640, 800, 4270], "gas's_bonds_Å": [0.749], "nearest_contacts_Å": "H···O 2.23, H···O 2.28, H···O 2.29, H···O 2.36, H···O 2.38, H···Sn 2.51", "gas's_Bader_charge": 0.0, "from_its_centre_to_the_untouched_film's_nearest_atom_Å": 2.32, "film's_largest_move_Å": "O 0.17", "film's_strain_energy_eV": 0.07, "film's_bonds_changed": "none", "gas's_atoms_from_its_centre_Å": "H -0.05 -0.09 0.36; H 0.05 0.09 -0.36", "film's_atoms_within_4_Å_of_that_centre": "O 1.58 -1.25 -1.27; O -1.20 1.73 -1.33; O 0.09 1.44 2.05; Sn -1.24 2.09 0.72; O -1.13 -2.09 0.98; O 1.58 -1.25 1.66; O -2.26 0.52 1.50; Sn 0.97 -2.59 0.25; Zn 2.69 0.31 1.01; O -1.74 -1.27 -1.99; Zn 0.14 -1.65 -2.54; O 2.34 1.95 0.04; Zn -0.94 0.34 3.27; O -0.28 -3.33 -1.18; Sn -2.19 0.52 -2.77; Sn -2.24 -2.77 -0.69; O -0.34 0.22 -3.66; Sn 0.24 3.24 -1.82; O 1.60 2.01 -2.71; Zn -2.98 -1.26 1.94; O -0.36 3.79 0.09"}}}, "notes_on_the_results": {"doubts": ["The gas broke up or bonded to the film in 113 of the learned potential's 956 relaxations to a site. Those runs are left out. Many starts force it into tight places, so that share isn't a likelihood. Such a reaction could hold it more tightly, or carry it through in another form.", "There is no value in cells 1 and 5. The film's own relaxation didn't converge.", "In cell 3, 1 of r²SCAN+rVV10's relaxations to a site didn't converge, so a lower site may have been missed."]}, "run_times": ["r²SCAN+rVV10 relaxation and vibrations of the free gas, in VASP (2 atoms): 198 s on 16 vCPUs (AMD EPYC).", "single points in r²SCAN+rVV10, then rev-vdW-DF2, then r²SCAN, then PBE0-D3(BJ), in VASP, 10 runs (2 to 107 atoms): 162 to 9,938 s each on 16 vCPUs (AMD EPYC, Intel Xeon).", "a relaxation of the film alone, in VASP, with no result, 4 runs: 3,365 to 5,782 s each on 16 vCPUs (AMD EPYC, Intel Xeon).", "r²SCAN+rVV10 relaxation of the film alone, in VASP, 5 runs (105 atoms): 911 to 4,843 s each on 16 vCPUs (AMD EPYC, Intel Xeon).", "the search for sites and paths with the learned potential PET-MAD-S 1.6, 3 runs (107 atoms): 4,761 to 10,935 s each on 16 vCPUs (AMD EPYC, Intel Xeon).", "r²SCAN+rVV10 relaxation of the gas at a site, in VASP, 10 runs (107 atoms): 625 to 8,053 s each on 16 vCPUs (AMD EPYC, Intel Xeon).", "r²SCAN+rVV10 search for the saddle at a top, in VASP, 38 runs (107 atoms): 951 to 14,369 s each on 16 vCPUs (AMD EPYC, Intel Xeon).", "r²SCAN+rVV10 relaxations from both sides of the highest top, in VASP, 3 runs (107 atoms): 5,038 to 9,836 s each on 16 vCPUs (AMD EPYC, Intel Xeon).", "single points in r²SCAN+rVV10, in VASP, 6 runs (105 atoms): 618 to 2,712 s each on 16 vCPUs (AMD EPYC, Intel Xeon).", "r²SCAN+rVV10 vibrations of the gas in the held film, in VASP, 6 runs (107 atoms): 1,309 to 2,529 s each on 16 vCPUs (AMD EPYC, Intel Xeon)."]}